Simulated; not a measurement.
{"formula": "NH2TeF5", "space_group": "P2_1", "property": "orbital make-up of the electronic states", "method": {"name": "r²SCAN+rVV10, with Löwdin's projections of the states", "program": "our DFT code", "known_error": "In our tests on 61 crystals, our DFT code and VASP agreed within 0.05 eV on a centre and 1 point on a share nine times in ten, but another choice of orbitals often changes a share by 10 to 60% of itself, and typically moves a centre by 0.1 eV, or by 0.3 for an early metal's d and 0.7 for a metal's p."}, "notes": ["Our DFT code projects the states on free atoms' orbitals, made orthogonal by Löwdin's method, and our own script averages over energy, so counts and shares are approximate.", "A shell's centre is the mean energy of the middle 80% of its filled states, over all its element's atoms, and its marks are the means around their 10% and 90% points. Its count includes its share of the bonds, so a formally empty shell has one too.", "What a shell has below the lowest energy that is counted, as in the 2s bands of N, O and F, is left out, so its count can be short.", "Energies are from the valence-band top, and states are counted down to −12 eV, or −17 for Te 5s. A shell may have gaps between its marks, so its centre is a mean and needn't be a level. Weight in a distant band can pull a mark far out, and the centre too.", "The shares of the highest filled and the lowest empty state are means over any states that are degenerate with them. Those within 0.3 eV can differ, since a flatter band nearby can outweigh that state.", "The rest of the states lies in shells that aren't named, such as most elements' outer s, or in no orbital, as between the atoms.", "These states are calculated without spin–orbit coupling, which would split Te 5p.", "The remaining notes are on the crystal's structure and ground state.", "In a crystal of molecules, the gap in r²SCAN+rVV10 was typically 35 to 45% narrower than by G₀W₀ in our tests."], "structure": {"cell": {"a": 5.096, "b": 8.757, "c": 5.104, "beta": 112.17}, "sites": [["N", "2a", 0.2649, 0, 0.5046], ["H", "2a", 0.2958, 0.0255, 0.7091], ["H", "2a", 0.456, 1.0014, 0.4838], ["Te", "2a", 0.0206, 0.1542, 0.2614], ["F", "2a", 0.2083, 0.6551, 0.5278], ["F", "2a", 0.2225, 0.7964, 0.9769], ["F", "2a", 0.2206, 0.51, 0.9776], ["F", "2a", 0.2263, 0.1572, 0.0259], ["F", "2a", 0.2228, 0.3235, 0.46]], "relaxed_in": "r²SCAN+rVV10", "starting_structure": "a measured one from the Crystallography Open Database"}, "values": {"filled_shells": {"N 2p": {"electrons_per_atom": 4.3, "centre_eV": -3.11, "lower_mark_eV": -6.6, "upper_mark_eV": -0.1}, "H 1s": {"electrons_per_atom": 0.4, "centre_eV": -5.69, "lower_mark_eV": -8.4, "upper_mark_eV": -3.5}, "Te 5s": {"electrons_per_atom": 0.8, "centre_eV": -10.61, "lower_mark_eV": -14.3, "upper_mark_eV": -9.2}, "Te 5p": {"electrons_per_atom": 1.1, "centre_eV": -6.31, "lower_mark_eV": -6.8, "upper_mark_eV": -4.4}, "F 2p": {"electrons_per_atom": 5.5, "centre_eV": -3.7, "lower_mark_eV": -6.4, "upper_mark_eV": -2.5}}, "shares_within_0.3_eV_of_the_valence_band_top_percent": {"N 2p": 78, "F 2p": 12, "Te 5p": 2, "Te 5s": 1, "the rest": 7}, "shares_within_0.3_eV_of_the_conduction_band_bottom_percent": {"Te 5s": 39, "F 2p": 31, "N 2p": 12, "H 1s": 7, "Te 5p": 2, "the rest": 10}, "shares_of_the_highest_filled_state_percent": {"N 2p": 79, "F 2p": 13, "Te 5p": 1, "the rest": 6}, "shares_of_the_lowest_empty_state_percent": {"Te 5s": 38, "F 2p": 30, "N 2p": 11, "H 1s": 9, "Te 5p": 1, "the rest": 11}}, "ground_state": {"method": "r²SCAN+rVV10", "program": "our DFT code", "energy_above_hull_meV_per_atom": 207, "magnetic_order": "none"}, "notes_on_the_results": {"notes": ["The remaining notes are on the crystal's structure and ground state.", "Its volume ends 8% smaller than in the measured structure from which it began. The calculation leaves out thermal and zero-point expansion."]}, "run_times": {"this_property": ["Our DFT code, r²SCAN+rVV10 single point with density of states (18 atoms, 108 k-points, 1,008-point k-mesh for the density of states): 58 s on 16 vCPUs (Intel Xeon)."]}}